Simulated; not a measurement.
{"formula": "KNa2At3", "space_group": "I4/mmm", "property": "refractive index and optical absorption", "method": {"name": "r²SCAN with spin–orbit coupling, by independent particles, with the shift that would give HSE06's gap without the coupling, and without excitons, local fields or phonons", "program": "dft", "known_error": "In our tests it missed 15 measured gaps of compounds of Tl, Pb or Bi by 0.4 eV on average, mostly too low, and eight refractive indices were 4% too high."}, "notes": ["Each transition is smeared by 0.1 eV, which limits how well an onset is placed.", "The onsets rest on HSE06's gap, which is too narrow in such halides, and leave out excitons, which lower a real edge and so take back part of that error. In our tests on five, that gap lay from 1.5 eV under the measured edge of absorption to 0.3 above it.", "The remaining notes are on the crystal's structure and ground state.", "Nearly all the compounds of At from which the hull is built are copies of like elements' compounds, so a missing competing phase is likelier than usual.", "Spin–orbit coupling, left out unless a result names it, is strong in At. In our r²SCAN tests it raised four astatides' formation energies by 0.2 eV per At atom, lowered KAtF₄'s by as much, and narrowed the astatides' gaps by up to 0.9 eV.", "The gap in r²SCAN+rVV10 is typically 20 to 30% too narrow, by our tests.", "With spin–orbit coupling a gap in r²SCAN+rVV10 is usually too narrow, so it needn't be nearer the real one than the gap without."], "values": {"refractive_index_at_long_wavelengths": 1.96, "electronic_permittivity": 3.84, "refractive_index_at_589_nm": 2.07, "birefringence_at_long_wavelengths": 0.0, "birefringence_at_589_nm": 0.003, "abbe_number": null, "onset_of_direct_absorption_at_1_per_μm_eV": 2.62, "onset_above_band_gap_eV": 0.04, "onset_of_direct_absorption_at_10_per_μm_eV": 3.99, "direct_absorption_at_589_nm_per_μm": 0, "efficiency_of_an_ideal_solar_cell_0.5_μm_thick_by_direct_absorption_percent": 9.9}, "structure": {"cell": {"a": 4.837, "c": 20.273}, "sites": [["K", "2a", 0, 0, 0], ["Na", "4e", 0, 0, 0.3332], ["At", "2b", 0, 0, 0.5], ["At", "4e", 0, 0, 0.1726]], "relaxed_in": "r²SCAN+rVV10", "starting_structure": "a guess, made by putting other elements into another crystal's structure, with its cell estimated from like compounds, by learned potentials and a fit to DFT's volumes"}, "ground_state": {"method": "r²SCAN+rVV10", "program": "dft", "energy_above_hull_meV_per_atom": 22, "magnetic_order": "none"}, "notes_on_the_results": {"notes": ["Every transition is moved up by 0.20 eV, which without the coupling would make the least direct gap 3.46 eV, as in HSE06. The coupling narrows r²SCAN's least direct gap by 0.88 eV, to 2.39 eV, which the shift makes 2.59 eV. It narrows r²SCAN's band gap by 0.88 eV, and the same change turns the 3.46 eV in HSE06 into 2.59 eV.", "The polarisations' onsets lie close together: their spread, from where one reaches 1 per μm to where all do, is 0.02 eV.", "Up to 10 eV, the mean ε₂, smoothed by 0.1 eV, has a peak of 6.1 at 5.8 eV.", "The mean index rises by 0.1389 from 656 to 486 nm, for an Abbe number of 7.7, which doesn't count, since the crystal absorbs at or near those wavelengths.", "Sunlight (AM1.5G) offers 5.2 mA/cm² above the band gap of 2.59 eV, of which a film 500 nm thick on a mirror, with no reflection at its front, absorbs 4.7. With only the radiative loss of a perfect absorber with that gap, a film's efficiency would be 9.9%.", "Without the coupling, by the same functional and shift, absorption would reach 1 per μm at 3.48 eV, which is 0.02 eV above its band gap of 3.46 eV; the index at 589 nm would be 1.99; the Abbe number would be 16.9; a film's efficiency would be 1.3%."]}, "run_times": {"this_property": ["r²SCAN single point, 2 runs (6 atoms): 9 s (243 k-points) and 10 s (75 k-points) on 4 vCPUs (Intel Xeon).", "r²SCAN single point with band energies, 2 runs (6 atoms, 75 k-points): 10 s (bands at 3 k-points) and 22 s (bands at 49 k-points) on 4 vCPUs (Intel Xeon).", "HSE06 single point with band energies (6 atoms, 25 k-points, bands at 2 k-points): 20 s on 16 vCPUs (Intel Xeon).", "r²SCAN+SOC single point with band energies (6 atoms, 75 k-points, with a search for the band edges over many further k-points): 60 s on 16 vCPUs (Intel Xeon).", "r²SCAN+SOC single point with independent-particle optics (6 atoms, 147 k-points, 9,408-point k-mesh for the optics, 82 empty bands): 68 min on 32 vCPUs (Intel Xeon).", "r²SCAN single point with independent-particle optics (6 atoms, 147 k-points, 9,408-point k-mesh for the optics, 41 empty bands): 4.8 min on 16 vCPUs (Intel Xeon).", "r²SCAN single point with independent-particle optics (6 atoms, 64 k-points, 41 empty bands, k·p interpolation between the k-points): 2.0 min on 4 vCPUs (Intel Xeon).", "Together these used 38 vCPU-hours."]}}